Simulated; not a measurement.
{"formula": "C14H8MnN8", "space_group": "C2/c", "property": "band gap", "method": {"name": "HSE06, without phonons or spin–orbit coupling", "program": "dft", "known_error": "We have no test on such magnets, and in our tests on 44 magnetic insulators of 3d metals HSE06 missed the measured gap by 0.7 eV on average."}, "notes": ["Excitations within a partly filled d shell can absorb light far below this gap.", "Coordinates of k are in the reciprocal axes of the conventional cell.", "The remaining notes are on the crystal's structure and ground state.", "r²SCAN+rVV10 can choose the wrong magnetic order, or give one to a crystal that really has none."], "caution": "The crystal's structure or ground state is in some doubt; see the notes after the results.", "structure": {"cell": {"a": 6.651, "b": 17.152, "c": 12.36, "beta": 89}, "sites": [["Mn", "4e", 0, 0.1266, 0.25], ["C", "8f", 0.0578, 0.2069, 0.6036], ["C", "8f", 0.0935, 0.303, 0.2814], ["C", "8f", 0.1347, 0.134, 0.6286], ["C", "8f", 0.1624, 0.2721, 0.6377], ["C", "8f", 0.1906, 0.3712, 0.3124], ["C", "8f", 0.2471, 0.5001, 0.1038], ["C", "8f", 0.2329, 0.4125, 0.965], ["N", "8f", 0.1636, 0.4439, 0.0526], ["N", "8f", 0.1668, 0.2325, 0.3077], ["N", "8f", 0.2173, 0.1215, 0.1132], ["N", "8f", 0.1897, 0.0498, 0.3415], ["H", "8f", 0.0791, 0.2137, 0.9415], ["H", "8f", 0.0598, 0.0811, 0.6038], ["H", "8f", 0.1091, 0.3305, 0.6209], ["H", "8f", 0.1317, 0.4278, 0.2916]], "relaxed_in": "r²SCAN+rVV10", "starting_structure": "a measured one from the Crystallography Open Database"}, "values": {"band_gap_eV": 3.18, "gap_type": "direct", "valence_top_at": "zone-boundary point k = (0.5, 0.5, 0.5)", "conduction_bottom_at": "zone-boundary point k = (0.5, 0.5, 0.5)", "least_direct_gap_eV": 3.18}, "ground_state": {"method": "r²SCAN+rVV10", "program": "dft", "energy_above_hull_meV_per_atom": 252, "band_gap_eV": 1.57, "magnetic_order": "antiferromagnetic"}, "notes_on_the_results": {"notes": ["The valence bands are as high at Γ, to within 0.01 eV.", "The remaining notes are on the crystal's structure and ground state.", "The crystal's relaxation moved far from the starting structure.", "Its volume ends 7% smaller than in the measured structure from which it began. The calculation leaves out thermal and zero-point expansion."]}, "run_times": {"this_property": ["HSE06 single point with band energies (62 atoms, 12 k-points, bands at 3 k-points, spin-polarised): 1.9 min on 32 vCPUs (AMD EPYC)."]}}